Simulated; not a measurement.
{"formula": "ZnS", "space_group": "P3m1", "property": "relaxed structure and formation energy", "method": {"name": "r²SCAN", "program": "dft", "known_error": "On compounds other than oxides and halides in our tests, it missed measured formation enthalpies by 0.06 eV per atom and volumes by 1.6% on average. Its competing phases and elements may have used any of our builds. Put on one zero, their energies agreed within 0.13 meV per atom in nine of ten, but about one magnetic run in fifty ended in another state."}, "notes": ["A learned potential took the relaxation's first steps, and DFT finished it. No distortion of lower symmetry was looked for, except any that an order of spins or orbitals brings, so the crystal may be unstable against one.", "The hull is built from a list of measured and predicted phases of these elements, in the same method. Most of those were relaxed by a learned potential and then loosely by DFT, which in a few left the potential's cell as it was.", "A label such as Zn1 counts that element's sites, in the structure's order.", "The formation energy is relative to hcp Zn and orthorhombic S₈.", "The gap in r²SCAN is typically 20 to 30% too narrow, by our tests."], "values": {"formation_energy_eV_per_atom": -0.981, "energy_above_hull_meV_per_atom": 0, "cohesive_energy_eV_per_atom": 3.19, "band_gap_eV": 2.71, "gap_is_direct": true, "least_direct_gap_eV": 2.71, "density_g_per_cm3": 4.13, "volume_Å3_per_atom": 19.58, "magnetic_order": "none", "dimensions_of_bonding": 3, "is_polar": true, "nearest_neighbours_Å": {"Zn–S": 2.33}, "neighbours": {"Zn1, Zn2, Zn3, Zn4, Zn5, Zn6, Zn7, Zn8, Zn9, Zn10, Zn11, Zn12, Zn13, Zn14, Zn15, Zn16, Zn17, Zn18, Zn19 and Zn20": "4 S at 2.33 to 2.34 Å [ZnS₄ tetrahedron]", "S1, S2, S3, S4, S5, S6, S7, S8, S9, S10, S11, S12, S13, S14, S15, S16, S17, S18, S19 and S20": "4 Zn at 2.33 to 2.34 Å"}, "shortest_distances_of_other_pairs_Å": {"Zn–Zn": 3.81}, "lowest_mixture_of_other_formulas": [{"formula": "ZnS2", "space_group": "Pa-3", "share_of_atoms": 0.75, "formation_energy_eV_per_atom": -0.51, "structure_is_from": "the Materials Project"}, {"formula": "Zn", "share_of_atoms": 0.25}], "energy_above_that_mixture_meV_per_atom": -599}, "measured": ["Measured on ZnS (zincblende, F-43m): band gap 3.7 eV (300 K).", "Measured on ZnS (β, F-43m): band gap 3.6 eV (0 K).", "Measured on ZnS (F-43m): band gap 3.7 eV (295 K, optical transmission).", "Measured on ZnS (β, F-43m): band gap 3.54 eV (300 K).", "Measured on ZnS (phase not stated): band gap 3.6 eV (300 K).", "Measured on ZnS (phase not stated): cohesive energy 3.18 eV per atom (printed per chemical bond, four bonds per atom pair).", "Measured on ZnS (phase not stated): cohesive energy 147 kcal/mol.", "Measured on ZnS (phase not stated): cohesive energy 145.8 kcal/mol, or 3.161 eV per atom (atomization energy per formula unit).", "Measured on ZnS (hexagonal, P63mc): density 4.09 g/cm³.", "Measured on ZnS (phase not stated): density 4.079 g/cm³ (300 K).", "Measured on ZnS (phase not stated): density 4 g/cm³ (powder, typical pigment grade).", "Measured on ZnS (phase not stated): formation enthalpy -205.98 kJ/mol (298.15 K).", "Measured on ZnS (phase not stated): formation enthalpy -202.9 kJ/mol (298 K).", "Measured on ZnS (sphalerite, F-43m): formation enthalpy -202.9 kJ/mol (298 K).", "Measured: volume 19.78 Å³/atom (diffraction)."], "structure": {"cell": {"a": 3.81, "c": 62.275}, "sites": [["Zn", "1a", 0, 0, 0], ["Zn", "1a", 0, 0, 0.1001], ["Zn", "1a", 0, 0, 0.25], ["Zn", "1a", 0, 0, 0.3501], ["Zn", "1a", 0, 0, 0.5], ["Zn", "1a", 0, 0, 0.65], ["Zn", "1a", 0, 0, 0.8], ["Zn", "1b", "1/3", "2/3", 0.15], ["Zn", "1b", "1/3", "2/3", 0.3], ["Zn", "1b", "1/3", "2/3", 0.45], ["Zn", "1b", "1/3", "2/3", 0.6], ["Zn", "1b", "1/3", "2/3", 0.7001], ["Zn", "1b", "1/3", "2/3", 0.85], ["Zn", "1b", "1/3", "2/3", 0.9501], ["Zn", "1c", "2/3", "1/3", 0.05], ["Zn", "1c", "2/3", "1/3", 0.2], ["Zn", "1c", "2/3", "1/3", 0.4], ["Zn", "1c", "2/3", "1/3", 0.55], ["Zn", "1c", "2/3", "1/3", 0.75], ["Zn", "1c", "2/3", "1/3", 0.9], ["S", "1a", 0, 0, 0.0375], ["S", "1a", 0, 0, 0.1375], ["S", "1a", 0, 0, 0.2874], ["S", "1a", 0, 0, 0.3875], ["S", "1a", 0, 0, 0.5375], ["S", "1a", 0, 0, 0.6875], ["S", "1a", 0, 0, 0.8375], ["S", "1b", "1/3", "2/3", 0.1875], ["S", "1b", "1/3", "2/3", 0.3376], ["S", "1b", "1/3", "2/3", 0.4875], ["S", "1b", "1/3", "2/3", 0.6374], ["S", "1b", "1/3", "2/3", 0.7375], ["S", "1b", "1/3", "2/3", 0.8874], ["S", "1b", "1/3", "2/3", 0.9875], ["S", "1c", "2/3", "1/3", 0.0876], ["S", "1c", "2/3", "1/3", 0.2375], ["S", "1c", "2/3", "1/3", 0.4375], ["S", "1c", "2/3", "1/3", 0.5875], ["S", "1c", "2/3", "1/3", 0.7875], ["S", "1c", "2/3", "1/3", 0.9375]], "relaxed_in": "r²SCAN", "before_relaxation": {"source": "a calculated one from the Materials Project", "space_group": "P3m1", "cell": {"a": 3.807, "c": 62.278}, "sites": [["Zn", "1a", 0, 0, 0], ["Zn", "1a", 0, 0, 0.1], ["Zn", "1a", 0, 0, 0.25], ["Zn", "1a", 0, 0, 0.35], ["Zn", "1a", 0, 0, 0.5], ["Zn", "1a", 0, 0, 0.65], ["Zn", "1a", 0, 0, 0.8], ["Zn", "1b", "1/3", "2/3", 0.15], ["Zn", "1b", "1/3", "2/3", 0.3], ["Zn", "1b", "1/3", "2/3", 0.4501], ["Zn", "1b", "1/3", "2/3", 0.6001], ["Zn", "1b", "1/3", "2/3", 0.7001], ["Zn", "1b", "1/3", "2/3", 0.85], ["Zn", "1b", "1/3", "2/3", 0.9502], ["Zn", "1c", "2/3", "1/3", 0.05], ["Zn", "1c", "2/3", "1/3", 0.2001], ["Zn", "1c", "2/3", "1/3", 0.4], ["Zn", "1c", "2/3", "1/3", 0.55], ["Zn", "1c", "2/3", "1/3", 0.7501], ["Zn", "1c", "2/3", "1/3", 0.9001], ["S", "1a", 0, 0, 0.0374], ["S", "1a", 0, 0, 0.1375], ["S", "1a", 0, 0, 0.2874], ["S", "1a", 0, 0, 0.3875], ["S", "1a", 0, 0, 0.5375], ["S", "1a", 0, 0, 0.6875], ["S", "1a", 0, 0, 0.8375], ["S", "1b", "1/3", "2/3", 0.1875], ["S", "1b", "1/3", "2/3", 0.3375], ["S", "1b", "1/3", "2/3", 0.4876], ["S", "1b", "1/3", "2/3", 0.6375], ["S", "1b", "1/3", "2/3", 0.7375], ["S", "1b", "1/3", "2/3", 0.8875], ["S", "1b", "1/3", "2/3", 0.9876], ["S", "1c", "2/3", "1/3", 0.0875], ["S", "1c", "2/3", "1/3", 0.2375], ["S", "1c", "2/3", "1/3", 0.4375], ["S", "1c", "2/3", "1/3", 0.5875], ["S", "1c", "2/3", "1/3", 0.7876], ["S", "1c", "2/3", "1/3", 0.9376]]}}, "notes_on_the_results": {"notes": ["Through its 4 S, each Zn shares corners with 12 Zn (Zn–S–Zn 109 to 110°).", "Another structure of this formula, a measured one (COD 9000107) in space group F-43m, lies 1 meV per atom below the crystal, which counts as a tie, and has nearly the same volume.", "No moments survive from a start with parallel spins.", "The band gap is direct, at Γ."]}, "run_times": {"relaxation_and_ground_state": ["The learned potential PET-MAD, first guess at the structure, which DFT may not use (40 atoms): 13 s on 4 vCPUs (Intel Xeon).", "r²SCAN single point, 2 runs (40 atoms): 18 s (100 k-points) and 27 s (36 k-points, spin-polarised) on 16 vCPUs.", "r²SCAN relaxation (40 atoms, 36 k-points, 3 steps): 19 s on 16 vCPUs (AMD EPYC).", "r²SCAN single point with band energies, 2 runs (40 atoms, 36 k-points): 12 s (bands at 8 k-points) and 24 s (bands at 28 k-points) on 16 vCPUs (AMD EPYC).", "Together these used 28 vCPU-minutes."]}}